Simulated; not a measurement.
{"formula": "K2VSe2S", "space_group": "P-1", "property": "refractive index and optical absorption", "method": {"name": "r²SCAN+rVV10 by independent particles, moved to HSE06's gap, without excitons, local fields, phonons or spin–orbit coupling", "program": "dft", "known_error": "In our tests on 54 crystals with direct gaps over 1.2 eV, it missed the refractive index measured below the gap by 3% on average, while Abbe numbers were about a quarter too high, and absorption near the edge was often only half the measured."}, "notes": ["The onsets share the error of HSE06's gap. We have no test on such crystals, and in our tests on other compounds of early transition metals HSE06 was usually wider than the measured gap, mostly an edge of absorption, by 0.4 to 1.0 eV.", "Coordinates of k are in the reciprocal axes of the conventional cell."], "caution": "Some of these results are doubtful; see the notes after them.", "values": {"refractive_index_at_long_wavelengths": 2.21, "electronic_permittivity": 4.88, "refractive_index_at_589_nm": 2.54, "refractive_index_at_589_nm_by_polarisation": {"at 9° from a": 2.16, "nearly perpendicular to the ac plane": 2.49, "nearly perpendicular to the ab plane": 2.9}, "birefringence_at_long_wavelengths": 0.353, "birefringence_at_589_nm": 0.748, "abbe_number": null, "onset_of_direct_absorption_at_1_per_μm_eV": 2.12, "onset_above_band_gap_eV": 0.12, "onset_of_direct_absorption_at_10_per_μm_eV": 2.76, "direct_absorption_at_589_nm_per_μm": 0, "efficiency_of_an_ideal_solar_cell_0.5_μm_thick_by_direct_absorption_percent": 15.6}, "structure": {"cell": {"a": 6.789, "b": 7.247, "c": 8.281, "alpha": 74.79, "beta": 69.12, "gamma": 67.54}, "sites": [["K", "2i", 0.0867, 0.1847, 0.1494], ["K", "2i", 0.344, 0.5656, 0.3118], ["V", "2i", 0.381, 0.0487, 0.664], ["Se", "2i", 0.1603, 0.3663, 0.724], ["Se", "2i", 0.3896, 0.8173, 0.909], ["S", "2i", 0.2774, 0.9447, 0.4862]], "relaxed_in": "r²SCAN+rVV10", "starting_structure": "a guess, made by putting other elements into another crystal's structure, and relaxing or resizing it with learned potentials"}, "ground_state": {"method": "r²SCAN+rVV10", "program": "dft", "energy_above_hull_meV_per_atom": 2, "magnetic_order": "none"}, "notes_on_the_results": {"notes": ["Every transition is moved up by 1.13 eV, which makes the least direct gap 2.12 eV, as in HSE06. The band gap in HSE06 is 2.00 eV, and without phonons nothing is absorbed between the two.", "The transition across r²SCAN+rVV10's least direct gap, at the zone-boundary point k = (0.5, 0, 0.5), is weak: its Kane energy 2|p|²/m is 0.06 eV, as a mean over polarisations. The first transition at that point whose mean Kane energy is 1 eV or more lies 1.72 eV higher.", "Some polarisation reaches 1 per μm at 2.12 eV, and at 2.65 eV all of them do, a spread of 0.53 eV. The first polarisation lies nearly perpendicular to the ab plane and the last at 34° from a, 56° apart. In between, the strongest absorption falls back to 0.28 per μm, at 2.44 eV.", "Up to 9 eV, the mean ε₂, smoothed by 0.1 eV, has peaks of 3.2 at 3.3 eV, 9.0 at 4.0 eV, 4.1 at 5.8 eV and 3.7 at 6.8 eV.", "The mean index rises by 0.2523 from 656 to 486 nm, for an Abbe number of 6.1, which doesn't count, since the crystal absorbs at or near those wavelengths.", "Sunlight (AM1.5G) offers 14.5 mA/cm² above the band gap of 2.00 eV, of which a film 500 nm thick on a mirror, with no reflection at its front, absorbs 10.0 by direct transitions. With only the radiative loss of a perfect absorber with that gap, a film's efficiency would be 15.6%. That is as uncertain as the absorption near the edge.", "The shift exceeds the gap that it corrects, so the strength of the absorption near the edge is uncertain.", "The remaining notes are on the crystal's structure and ground state.", "At its size, the gap in r²SCAN+rVV10 is typically 20 to 40% too narrow, by our tests, and can be under half the real one."]}, "run_times": {"this_property": ["HSE06 single point with band energies (12 atoms, 48 k-points, bands at 5 k-points): 11 s on 32 vCPUs (AMD EPYC).", "r²SCAN+rVV10 single point with independent-particle optics (12 atoms, 120 k-points, 141 bands, k·p interpolation between the k-points): 49 s on 16 vCPUs (Intel Xeon).", "r²SCAN+rVV10 single point with independent-particle optics (12 atoms, 120 k-points, 1 k-point for the optics, 30 empty bands): 42 s on 16 vCPUs (Intel Xeon).", "Together these used 30 vCPU-minutes."]}}